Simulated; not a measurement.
{"formula": "Y2Bi2O7", "space_group": "Cm", "property": "refractive index and optical absorption", "method": {"name": "r²SCAN by independent particles, moved to HSE06's gap, without excitons, local fields, phonons or spin–orbit coupling", "program": "dft", "known_error": "In our tests on 54 crystals with direct gaps over 1.2 eV, it missed the refractive index measured below the gap by 3% on average, while Abbe numbers were about a quarter too high, and absorption near the edge was often only half the measured."}, "notes": ["If p, d or f levels of Bi form a band edge, spin–orbit coupling mixes them, which can brighten a weak or forbidden transition, though not one that parity forbids.", "The onsets share the error of HSE06's gap. In our tests on 150 semiconductors to which it gave 1 to 4 eV, HSE06 missed the measured gap by 0.3 eV on average, and was up to about 1 eV too narrow in ionic ones.", "Coordinates of k are in the reciprocal axes of the conventional cell.", "The remaining notes are on the crystal's structure and ground state.", "The gap in r²SCAN is typically 20 to 30% too narrow, by our tests."], "structure": {"cell": {"a": 7.387, "b": 8.129, "c": 5.318, "beta": 96.14}, "sites": [["Y", "4b", 0, 0.2359, 0], ["Bi", "2a", 0.2248, 0, 0.5027], ["Bi", "2a", 0.7373, 0, 0.5279], ["O", "2a", 0.0187, 0, 0.7469], ["O", "2a", 0.4362, 0, 0.7855], ["O", "2a", 0.9793, 0, 0.25], ["O", "4b", 0.2319, 0.2996, 0.7819], ["O", "4b", 0.2924, 0.1912, 0.278]], "relaxed_in": "r²SCAN", "starting_structure": "a calculated one from the Alexandria database"}, "values": {"refractive_index_at_long_wavelengths": 2.19, "electronic_permittivity": 4.82, "refractive_index_at_589_nm": 2.31, "refractive_index_at_589_nm_by_polarisation": {"along b": 2.23, "nearly perpendicular to the bc plane": 2.34, "at 6° from c": 2.37}, "birefringence_at_long_wavelengths": 0.11, "birefringence_at_589_nm": 0.137, "abbe_number": 10, "onset_of_direct_absorption_at_1_per_μm_eV": 2.95, "onset_above_band_gap_eV": 0.19, "onset_of_direct_absorption_at_10_per_μm_eV": 3.01, "direct_absorption_at_589_nm_per_μm": 0, "efficiency_of_an_ideal_solar_cell_0.5_μm_thick_by_direct_absorption_percent": 4.8}, "ground_state": {"method": "r²SCAN", "program": "dft", "energy_above_hull_meV_per_atom": 79, "magnetic_order": "none"}, "notes_on_the_results": {"notes": ["Every transition is moved up by 0.88 eV, which makes the least direct gap 2.95 eV, as in HSE06. The band gap in HSE06 is 2.76 eV, and without phonons nothing is absorbed between the two.", "The transition across r²SCAN's least direct gap, at the zone-boundary point k = (0.5, 0.5, 0), is weak: its Kane energy 2|p|²/m is 0.20 eV, as a mean over polarisations. No transition at that point up to 3.0 eV higher has a mean Kane energy of 1 eV. But absorption is strong just above that gap, so the transition across the least direct gap doesn't describe the edge.", "Up to 10 eV, the mean ε₂, smoothed, has peaks of 3.1 at 3.6 eV, 6.4 at 6.8 eV and 5.1 at 8.9 eV.", "Sunlight (AM1.5G) offers 3.4 mA/cm² above the band gap of 2.76 eV, of which a film 500 nm thick on a mirror, with no reflection at its front, absorbs 2.1 by direct transitions. With only the radiative loss of a perfect absorber with that gap, a film's efficiency would be 4.8%."]}, "run_times": {"this_property": ["HSE06 single point with band energies (11 atoms, 54 k-points, bands at 7 k-points): 22 s on 16 vCPUs (AMD EPYC).", "r²SCAN single point with independent-particle optics, 2 runs (11 atoms, 96 k-points): 18 s (1 k-point for the optics, 27 empty bands) and 6.5 min (45 empty bands) on 4 vCPUs (AMD EPYC).", "Together these used 33 vCPU-minutes."]}}